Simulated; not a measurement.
{"formula": "KPtPS4", "space_group": "I4/mcm", "property": "refractive index and optical absorption", "method": {"name": "r²SCAN+rVV10 by independent particles, moved to HSE06's gap, without excitons, local fields, phonons or spin–orbit coupling", "program": "dft", "known_error": "In our tests on 54 crystals with direct gaps over 1.2 eV, it missed the refractive index measured below the gap by 3% on average, while Abbe numbers were about a quarter too high, and absorption near the edge was often only half the measured."}, "notes": ["If p, d or f levels of Pt form a band edge, spin–orbit coupling mixes them, which can brighten a weak or forbidden transition, though not one that parity forbids, and can shrink the spread between polarisations.", "The onsets share the error of HSE06's gap. In our tests on nine compounds of Pd, Pt or Ir without moments, none an oxide, fluoride or chloride, HSE06 missed the measured gap by 0.3 eV on average, either way.", "Coordinates of k are in the reciprocal axes of the conventional cell.", "The remaining notes are on the crystal's structure and ground state.", "The gap in r²SCAN+rVV10 is typically 20 to 30% too narrow, by our tests."], "structure": {"cell": {"a": 7.72, "c": 12.427}, "sites": [["K", "4a", 0, 0, 0.25], ["Pt", "4d", 0, 0.5, 0], ["P", "4b", 0, 0.5, 0.25], ["S", "16l", 0.1414, 0.6414, 0.14]], "relaxed_in": "r²SCAN+rVV10", "starting_structure": "a calculated one, made by putting other elements into a structure from the Materials Project or the Crystallography Open Database and relaxing it with the learned potential PET-OMat"}, "values": {"refractive_index_at_long_wavelengths": 2.15, "electronic_permittivity": 4.62, "refractive_index_at_589_nm": 2.24, "refractive_index_at_589_nm_by_polarisation": {"across c": 2.05, "along c": 2.59}, "birefringence_at_long_wavelengths": 0.456, "birefringence_at_589_nm": 0.547, "abbe_number": 16, "onset_of_direct_absorption_at_1_per_μm_eV": 3.48, "onset_above_band_gap_eV": 0.68, "onset_of_direct_absorption_at_10_per_μm_eV": 3.63, "direct_absorption_at_589_nm_per_μm": 0, "efficiency_of_an_ideal_solar_cell_0.5_μm_thick_by_direct_absorption_percent": 1.3}, "ground_state": {"method": "r²SCAN+rVV10", "program": "dft", "energy_above_hull_meV_per_atom": 29, "magnetic_order": "none"}, "notes_on_the_results": {"notes": ["Every transition is moved up by 0.95 eV, which makes the least direct gap 2.98 eV, as in HSE06. The band gap in HSE06 is 2.79 eV, and without phonons nothing is absorbed between the two.", "The transition across r²SCAN+rVV10's least direct gap, at the zone-boundary point k = (0.5, 0.5, 0), is forbidden or nearly so: its Kane energy 2|p|²/m is under 0.01 eV. The first transition at that point whose mean Kane energy is 1 eV or more lies 1.21 eV higher.", "Direct absorption that is under 1 per μm, but can still matter in a thick piece, begins at the least direct gap of 2.98 eV.", "Some polarisation reaches 1 per μm at 3.45 eV, and at 3.60 eV all of them do, a spread of 0.15 eV. By axis, it is first reached at 3.60 eV across c and 3.45 eV along c.", "Up to 10 eV, the mean ε₂, smoothed by 0.1 eV, has peaks of 1.8 at 3.7 eV, 5.9 at 4.9 eV, 6.7 at 7.0 eV and 5.7 at 9.6 eV.", "Sunlight (AM1.5G) offers 3.2 mA/cm² above the band gap of 2.79 eV, of which a film 500 nm thick on a mirror, with no reflection at its front, absorbs 0.6 by direct transitions. With only the radiative loss of a perfect absorber with that gap, a film's efficiency would be 1.3%."]}, "run_times": {"this_property": ["HSE06 single point with band energies (14 atoms, 3×3×3 k-mesh, bands at 4 k-points): 17 s on 16 vCPUs (Intel Xeon).", "r²SCAN+rVV10 single point with independent-particle optics (14 atoms, 75 k-points, 133 bands, k·p interpolation between the k-points): 68 s on 4 vCPUs (Intel Xeon).", "r²SCAN+rVV10 single point with independent-particle optics (14 atoms, 75 k-points, 1 k-point for the optics, 36 empty bands): 38 s on 4 vCPUs (Intel Xeon).", "Together these used 12 vCPU-minutes."]}}